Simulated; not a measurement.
{"material": "amorphous Hf₀.₆La₀.₄O₁.₁N₀.₄₇ on GaN", "family": "amorphous insulators on GaN and silicon carbide", "design": {"channel": "GaN", "host": "Hf", "guest": "La", "share": 0.4, "nitrogen": 0.3}, "what": "one periodic stack of partly crystallised Hf₀.₆La₀.₄O₁.₁N₀.₄₇ and GaN(0001), with two interfaces", "formula": "Ga120Hf24La16H18N142O48", "method": "Quenched from the melt with the learned potential PET-MAD, and partly relaxed in r²SCAN with the channel's inner planes held. The barriers use this stack's line-up, HSE06 edges for the channel, and dielectric-dependent PBE0 edges for the vibrating glass. The channel is two mirrored halves, whose backs are capped with hydrogen and face each other across a gap.", "check_against_measurements": {"summary": "Barriers for holes were compared with 18 photoemission values from three groups, mostly of simple oxides on GaN. A change of insulator within one group's values was 0.63 eV off, against 1.03 eV for predicting no change, but among the metal oxides alone it was hardly better than predicting no change. Barriers for electrons failed the same check (1.6 eV off, no better than no change), and oxynitrides, the interface's own dipole and the other properties are unchecked.", "properties": {"barrier for holes": {"bar": "missed, with an error in a change of 0.63 eV, where 0.5 was allowed and predicting no change gives 1.03", "least_change_taken_as_resolved": "0.65 eV"}}, "failed": {"barrier for electrons": "an error in a change of 1.63 eV, against a bar of 0.50 and 1.60 for predicting no change"}}, "known_limit": "Against 12 measured cases on GaN and SiC, ten of this method's conduction edges were within about 0.8 eV, as often high as low. MgO's was about 3 eV too low, and that of an oxide of Al and Ti 1.5 eV too high. So a change in the barrier for electrons between insulators was no better than predicting none.", "caveats": ["By our own rule, a cell is partly crystallised if its cations' strongest Bragg peak is over half a perfect crystal's. Glassy ones have 0.15 to 0.4 of it, and some lie between.", "The hybrid's gaps of these glasses can miss those of real films by about 2 eV either way. Silica's is 9.9 eV against a measured 8.9 (Afanas'ev and Stesmans, 2000), and MgO's barriers on GaN are 2.3 eV for holes and 0.1 for electrons, against a measured 1.2 and 2.8 (Supardan and colleagues, 2019)."], "against_photoemission": "This very pair wasn't compared. In the check's HfO₂ on GaN, the barrier for holes is 0.31 eV above the median of 2 series of measurements (whose values span 1.3 eV). Nitrogen moves the valence edge, and this design may miss by another amount.", "quench_ps": 13.8, "partly_crystallised": true, "strongest_bragg_peak_of_the_cations": 0.63, "barriers_ev": {"electrons": 1.038, "holes": -0.141}, "r2scan_gap_at_one_k_point_ev": 1.502, "largest_force_left_ev_angstrom": 0.206, "structure_from_learned_potential": {"lattice_angstrom": [[9.567, 5.524, 0.0], [-9.567, 5.524, 0.0], [0.0, 0.0, 46.799]], "sites_fractional": [["Ga", 0.0026, 0.4924, 0.6014], ["Ga", 0.1652, 0.8358, 0.6026], ["Ga", 0.0069, 0.0204, 0.5999], ["Ga", 0.178, 0.3419, 0.5968], ["Ga", 0.3353, 0.6719, 0.5998], ["Ga", 0.3379, 0.1713, 0.5981], ["Ga", 0.5047, 0.5032, 0.5992], ["Ga", 0.6771, 0.8365, 0.5997], ["Ga", 0.5009, 0.0023, 0.5988], ["Ga", 0.672, 0.3326, 0.5991], ["Ga", 0.839, 0.6683, 0.5986], ["Ga", 0.8329, 0.1654, 0.596], ["N", 0.1653, 0.6689, 0.5871], ["N", 0.3325, 0.9999, 0.5865], ["N", 0.1748, 0.174, 0.5845], ["N", 0.342, 0.5098, 0.5854], ["N", 0.5063, 0.8371, 0.5871], ["N", 0.506, 0.3369, 0.5859], ["N", 0.6707, 0.667, 0.5857], ["N", 0.8365, 0.0017, 0.5844], ["N", 0.6661, 0.1656, 0.5846], ["N", 0.8399, 0.4999, 0.5863], ["N", 0.004, 0.8449, 0.5878], ["N", 0.0045, 0.331, 0.5848], ["Ga", 0.1659, 0.667, 0.5449], ["Ga", 0.3325, 0.9991, 0.5443], ["Ga", 0.1671, 0.1669, 0.5432], ["Ga", 0.335, 0.5019, 0.5436], ["Ga", 0.5011, 0.8337, 0.5445], ["Ga", 0.501, 0.3341, 0.5439], ["Ga", 0.6671, 0.6666, 0.544], ["Ga", 0.8338, 0.9995, 0.5433], ["Ga", 0.6661, 0.1665, 0.5432], ["Ga", 0.8347, 0.4999, 0.5443], ["Ga", 0.0013, 0.8355, 0.5449], ["Ga", 0.0007, 0.3338, 0.5434], ["N", 0.0, 0.5, 0.5304], ["N", 0.1667, 0.8333, 0.5304], ["N", 0.0, 0.0, 0.5304], ["N", 0.1667, 0.3333, 0.5304], ["N", 0.3333, 0.6667, 0.5304], ["N", 0.3333, 0.1667, 0.5304], ["N", 0.5, 0.5, 0.5304], ["N", 0.6667, 0.8333, 0.5304], ["N", 0.5, 0.0, 0.5304], ["N", 0.6667, 0.3333, 0.5304], ["N", 0.8333, 0.6667, 0.5304], ["N", 0.8333, 0.1667, 0.5304], ["Ga", 0.0, 0.5, 0.4885], ["Ga", 0.1667, 0.8333, 0.4885], ["Ga", 0.0, 0.0, 0.4885], ["Ga", 0.1667, 0.3333, 0.4885], ["Ga", 0.3333, 0.6667, 0.4885], ["Ga", 0.3333, 0.1667, 0.4885], ["Ga", 0.5, 0.5, 0.4885], ["Ga", 0.6667, 0.8333, 0.4885], ["Ga", 0.5, 0.0, 0.4885], ["Ga", 0.6667, 0.3333, 0.4885], ["Ga", 0.8333, 0.6667, 0.4885], ["Ga", 0.8333, 0.1667, 0.4885], ["N", 0.1667, 0.6667, 0.4749], ["N", 0.3333, 1.0, 0.4749], ["N", 0.1667, 0.1667, 0.4749], ["N", 0.3333, 0.5, 0.4749], ["N", 0.5, 0.8333, 0.4749], ["N", 0.5, 0.3333, 0.4749], ["N", 0.6667, 0.6667, 0.4749], ["N", 0.8333, 1.0, 0.4749], ["N", 0.6667, 0.1667, 0.4749], ["N", 0.8333, 0.5, 0.4749], ["N", 0.0, 0.8333, 0.4749], ["N", 1.0, 0.3333, 0.4749], ["Ga", 0.1667, 0.6667, 0.433], ["Ga", 0.3333, 1.0, 0.433], ["Ga", 0.1667, 0.1667, 0.433], ["Ga", 0.3333, 0.5, 0.433], ["Ga", 0.5, 0.8333, 0.433], ["Ga", 0.5, 0.3333, 0.433], ["Ga", 0.6667, 0.6667, 0.433], ["Ga", 0.8333, 1.0, 0.433], ["Ga", 0.6667, 0.1667, 0.433], ["Ga", 0.8333, 0.5, 0.433], ["Ga", 0.0, 0.8333, 0.433], ["Ga", 1.0, 0.3333, 0.433], ["N", 0.0, 0.5, 0.4194], ["N", 0.1667, 0.8333, 0.4194], ["N", 0.0, 0.0, 0.4194], ["N", 0.1667, 0.3333, 0.4194], ["N", 0.3333, 0.6667, 0.4194], ["N", 0.3333, 0.1667, 0.4194], ["N", 0.5, 0.5, 0.4194], ["N", 0.6667, 0.8333, 0.4194], ["N", 0.5, 0.0, 0.4194], ["N", 0.6667, 0.3333, 0.4194], ["N", 0.8333, 0.6667, 0.4194], ["N", 0.8333, 0.1667, 0.4194], ["Ga", 0.0, 0.5, 0.3775], ["Ga", 0.1667, 0.8333, 0.3775], ["Ga", 0.0, 0.0, 0.3775], ["Ga", 0.1667, 0.3333, 0.3775], ["Ga", 0.3333, 0.6667, 0.3775], ["Ga", 0.3333, 0.1667, 0.3775], ["Ga", 0.5, 0.5, 0.3775], ["Ga", 0.6667, 0.8333, 0.3775], ["Ga", 0.5, 0.0, 0.3775], ["Ga", 0.6667, 0.3333, 0.3775], ["Ga", 0.8333, 0.6667, 0.3775], ["Ga", 0.8333, 0.1667, 0.3775], ["N", 0.1667, 0.6667, 0.3639], ["N", 0.3333, 1.0, 0.3639], ["N", 0.1667, 0.1667, 0.3639], ["N", 0.3333, 0.5, 0.3639], ["N", 0.5, 0.8333, 0.3639], ["N", 0.5, 0.3333, 0.3639], ["N", 0.6667, 0.6667, 0.3639], ["N", 0.8333, 1.0, 0.3639], ["N", 0.6667, 0.1667, 0.3639], ["N", 0.8333, 0.5, 0.3639], ["N", 0.0, 0.8333, 0.3639], ["N", 1.0, 0.3333, 0.3639], ["H", 0.3333, 1.0, 0.3421], ["H", 0.1667, 0.1667, 0.3421], ["H", 0.3333, 0.5, 0.3421], ["H", 0.5, 0.8333, 0.3421], ["H", 0.6667, 0.6667, 0.3421], ["H", 0.6667, 0.1667, 0.3421], ["H", 0.8333, 0.5, 0.3421], ["H", 0.0, 0.8333, 0.3421], ["H", 1.0, 0.3333, 0.3421], ["Ga", 0.982, 0.4812, 0.0003], ["Ga", 0.1567, 0.8282, 0.9999], ["Ga", 0.993, 0.9986, 0.9966], ["Ga", 0.167, 0.3296, 0.0001], ["Ga", 0.3249, 0.6565, 0.9976], ["Ga", 0.3301, 0.1588, 0.001], ["Ga", 0.4945, 0.4918, 0.9962], ["Ga", 0.6601, 0.8289, 0.0071], ["Ga", 0.5049, 0.9996, 0.9977], ["Ga", 0.6831, 0.3321, 0.0027], ["Ga", 0.8288, 0.6656, 0.9989], ["Ga", 0.8307, 0.1872, 0.0044], ["N", 0.1562, 0.6567, 0.0113], ["N", 0.3316, 0.9915, 0.0128], ["N", 0.1627, 0.1605, 0.0133], ["N", 0.3327, 0.4967, 0.0131], ["N", 0.4905, 0.8261, 0.013], ["N", 0.5051, 0.3288, 0.0116], ["N", 0.6598, 0.6613, 0.0136], ["N", 0.8267, 0.0055, 0.0115], ["N", 0.6566, 0.1594, 0.0176], ["N", 0.8334, 0.5054, 0.0156], ["N", 0.9936, 0.8353, 0.0134], ["N", 0.0073, 0.3341, 0.0163], ["Ga", 0.1653, 0.6652, 0.0544], ["Ga", 0.3335, 0.9988, 0.0549], ["Ga", 0.1659, 0.1658, 0.0551], ["Ga", 0.3338, 0.5, 0.0548], ["Ga", 0.4965, 0.8327, 0.0557], ["Ga", 0.5008, 0.3332, 0.0547], ["Ga", 0.6658, 0.6635, 0.0558], ["Ga", 0.8349, 0.0019, 0.0558], ["Ga", 0.6643, 0.1652, 0.0577], ["Ga", 0.834, 0.5015, 0.0566], ["Ga", 0.9994, 0.8338, 0.055], ["Ga", 0.0026, 0.3348, 0.0571], ["N", 0.0, 0.5, 0.0692], ["N", 0.1667, 0.8333, 0.0692], ["N", 0.0, 0.0, 0.0692], ["N", 0.1667, 0.3333, 0.0692], ["N", 0.3333, 0.6667, 0.0692], ["N", 0.3333, 0.1667, 0.0692], ["N", 0.5, 0.5, 0.0692], ["N", 0.6667, 0.8333, 0.0692], ["N", 0.5, 0.0, 0.0692], ["N", 0.6667, 0.3333, 0.0692], ["N", 0.8333, 0.6667, 0.0692], ["N", 0.8333, 0.1667, 0.0692], ["Ga", 0.0, 0.5, 0.111], ["Ga", 0.1667, 0.8333, 0.111], ["Ga", 0.0, 0.0, 0.111], ["Ga", 0.1667, 0.3333, 0.111], ["Ga", 0.3333, 0.6667, 0.111], ["Ga", 0.3333, 0.1667, 0.111], ["Ga", 0.5, 0.5, 0.111], ["Ga", 0.6667, 0.8333, 0.111], ["Ga", 0.5, 0.0, 0.111], ["Ga", 0.6667, 0.3333, 0.111], ["Ga", 0.8333, 0.6667, 0.111], ["Ga", 0.8333, 0.1667, 0.111], ["N", 0.1667, 0.6667, 0.1247], ["N", 0.3333, 1.0, 0.1247], ["N", 0.1667, 0.1667, 0.1247], ["N", 0.3333, 0.5, 0.1247], ["N", 0.5, 0.8333, 0.1247], ["N", 0.5, 0.3333, 0.1247], ["N", 0.6667, 0.6667, 0.1247], ["N", 0.8333, 1.0, 0.1247], ["N", 0.6667, 0.1667, 0.1247], ["N", 0.8333, 0.5, 0.1247], ["N", 0.0, 0.8333, 0.1247], ["N", 1.0, 0.3333, 0.1247], ["Ga", 0.1667, 0.6667, 0.1665], ["Ga", 0.3333, 1.0, 0.1665], ["Ga", 0.1667, 0.1667, 0.1665], ["Ga", 0.3333, 0.5, 0.1665], ["Ga", 0.5, 0.8333, 0.1665], ["Ga", 0.5, 0.3333, 0.1665], ["Ga", 0.6667, 0.6667, 0.1665], ["Ga", 0.8333, 1.0, 0.1665], ["Ga", 0.6667, 0.1667, 0.1665], ["Ga", 0.8333, 0.5, 0.1665], ["Ga", 0.0, 0.8333, 0.1665], ["Ga", 1.0, 0.3333, 0.1665], ["N", 0.0, 0.5, 0.1802], ["N", 0.1667, 0.8333, 0.1802], ["N", 0.0, 0.0, 0.1802], ["N", 0.1667, 0.3333, 0.1802], ["N", 0.3333, 0.6667, 0.1802], ["N", 0.3333, 0.1667, 0.1802], ["N", 0.5, 0.5, 0.1802], ["N", 0.6667, 0.8333, 0.1802], ["N", 0.5, 0.0, 0.1802], ["N", 0.6667, 0.3333, 0.1802], ["N", 0.8333, 0.6667, 0.1802], ["N", 0.8333, 0.1667, 0.1802], ["Ga", 0.0, 0.5, 0.222], ["Ga", 0.1667, 0.8333, 0.222], ["Ga", 0.0, 0.0, 0.222], ["Ga", 0.1667, 0.3333, 0.222], ["Ga", 0.3333, 0.6667, 0.222], ["Ga", 0.3333, 0.1667, 0.222], ["Ga", 0.5, 0.5, 0.222], ["Ga", 0.6667, 0.8333, 0.222], ["Ga", 0.5, 0.0, 0.222], ["Ga", 0.6667, 0.3333, 0.222], ["Ga", 0.8333, 0.6667, 0.222], ["Ga", 0.8333, 0.1667, 0.222], ["N", 0.1667, 0.6667, 0.2357], ["N", 0.3333, 1.0, 0.2357], ["N", 0.1667, 0.1667, 0.2357], ["N", 0.3333, 0.5, 0.2357], ["N", 0.5, 0.8333, 0.2357], ["N", 0.5, 0.3333, 0.2357], ["N", 0.6667, 0.6667, 0.2357], ["N", 0.8333, 1.0, 0.2357], ["N", 0.6667, 0.1667, 0.2357], ["N", 0.8333, 0.5, 0.2357], ["N", 0.0, 0.8333, 0.2357], ["N", 1.0, 0.3333, 0.2357], ["H", 0.3333, 1.0, 0.2575], ["H", 0.1667, 0.1667, 0.2575], ["H", 0.3333, 0.5, 0.2575], ["H", 0.5, 0.8333, 0.2575], ["H", 0.6667, 0.6667, 0.2575], ["H", 0.6667, 0.1667, 0.2575], ["H", 0.8333, 0.5, 0.2575], ["H", 0.0, 0.8333, 0.2575], ["H", 1.0, 0.3333, 0.2575], ["O", 0.9874, 0.7177, 0.7687], ["O", 0.7281, 0.8964, 0.8252], ["N", 0.31, 0.8354, 0.7531], ["Hf", 0.3403, 0.3377, 0.6639], ["O", 0.8782, 0.2623, 0.6869], ["O", 0.826, 0.1597, 0.6359], ["N", 0.4559, 0.4937, 0.6988], ["N", 0.4907, 0.6089, 0.9047], ["N", 0.1688, 0.2929, 0.6949], ["O", 0.0145, 0.6929, 0.9081], ["La", 0.1412, 0.8608, 0.8031], ["Hf", 0.8541, 0.413, 0.708], ["O", 0.9173, 0.4448, 0.8678], ["O", 0.6203, 0.3413, 0.7712], ["La", 0.5454, 0.2483, 0.9403], ["O", 0.9221, 0.1674, 0.7834], ["Hf", 0.7911, 0.2341, 0.7719], ["Hf", 0.2824, 0.4892, 0.7169], ["O", 0.8472, 0.6641, 0.6379], ["La", 0.427, 0.4067, 0.867], ["O", 0.611, 0.9779, 0.6876], ["O", 0.5012, 0.4927, 0.6399], ["Hf", 0.9181, 0.0637, 0.8241], ["N", 0.2304, 0.2939, 0.9048], ["La", 0.69, 0.4958, 0.6655], ["Hf", 0.0166, 0.2727, 0.6563], ["N", 0.6421, 0.0684, 0.8606], ["O", 0.4143, 0.3996, 0.8126], ["N", 0.3403, 0.1827, 0.7511], ["Hf", 0.4825, 0.1132, 0.8658], ["O", 0.1619, 0.5074, 0.9055], ["N", 0.6821, 0.4467, 0.9113], ["Hf", 0.3336, 0.0134, 0.6609], ["O", 0.9485, 0.2503, 0.8371], ["O", 0.74, 0.7318, 0.6931], ["La", 0.5308, 0.7478, 0.6689], ["O", 0.0479, 0.8232, 0.8488], ["O", 0.1614, 0.321, 0.9604], ["N", 0.2767, 0.5007, 0.7604], ["Hf", 0.1691, 0.1576, 0.9389], ["O", 0.0821, 0.9559, 0.707], ["Hf", 0.1188, 0.0089, 0.8692], ["O", 0.334, 0.6858, 0.6396], ["La", 0.836, 0.6049, 0.8696], ["O", 0.1932, 0.674, 0.8098], ["La", 0.1211, 0.7755, 0.7244], ["La", 0.2225, 0.6219, 0.8585], ["Hf", 0.6271, 0.6254, 0.7256], ["O", 0.6638, 0.1374, 0.8051], ["N", 0.7154, 0.4866, 0.7233], ["La", 0.9431, 0.4692, 0.923], ["O", 0.6446, 0.2696, 0.6923], ["N", 0.9734, 0.0056, 0.9556], ["Hf", 0.4919, 0.9254, 0.7261], ["O", 0.4972, 0.0242, 0.6398], ["O", 0.459, 0.762, 0.849], ["Hf", 0.9729, 0.8152, 0.9352], ["O", 0.6779, 0.3146, 0.6383], ["O", 0.8075, 0.7694, 0.9064], ["O", 0.3624, 0.1895, 0.6905], ["N", 0.4776, 0.4736, 0.9566], ["N", 0.2207, 0.4225, 0.8495], ["Hf", 0.8134, 0.5236, 0.767], ["Hf", 0.1486, 0.6409, 0.6594], ["Hf", 0.6488, 0.59, 0.9306], ["O", 0.092, 0.0621, 0.8119], ["La", 0.3378, 0.8648, 0.9351], ["O", 0.9794, 0.5981, 0.6893], ["O", 0.1358, 0.9904, 0.9112], ["O", 0.8357, 0.4072, 0.8026], ["O", 0.3206, 0.15, 0.9608], ["O", 0.5212, 0.7501, 0.7258], ["Hf", 0.5415, 0.2565, 0.7322], ["O", 0.2099, 0.3538, 0.6368], ["Hf", 0.3122, 0.6894, 0.7768], ["O", 0.0149, 0.0808, 0.6389], ["Hf", 0.2111, 0.1496, 0.7182], ["N", 0.6037, 0.3064, 0.8498], ["O", 0.5054, 0.8018, 0.7902], ["Hf", 0.5547, 0.9447, 0.8246], ["N", 0.9773, 0.0695, 0.8675], ["La", 0.579, 0.6474, 0.8059], ["O", 0.3488, 0.9308, 0.698], ["O", 0.6965, 0.6362, 0.7671], ["Hf", 0.0672, 0.2861, 0.8793], ["Hf", 0.6839, 0.1533, 0.6637], ["O", 0.3187, 0.6523, 0.9576], ["O", 0.3105, 0.1464, 0.8568], ["Hf", 0.3217, 0.4958, 0.9313], ["La", 0.4477, 0.2165, 0.8023], ["O", 0.7087, 0.8374, 0.6384], ["O", 0.3351, 0.1776, 0.6383], ["N", 0.9104, 0.4202, 0.7477], ["N", 0.1674, 0.8389, 0.6448], ["La", 0.1794, 0.3383, 0.8005], ["O", 0.9101, 0.2423, 0.9102], ["N", 0.615, 0.1203, 0.7433], ["N", 0.0296, 0.4582, 0.6405], ["N", 0.8201, 0.662, 0.9595], ["La", 0.8016, 0.0922, 0.9435], ["La", 0.9293, 0.8722, 0.6625], ["O", 0.236, 0.6173, 0.6958], ["O", 0.3916, 0.9855, 0.8282], ["O", 0.6513, 0.6294, 0.8509], ["O", 0.1456, 0.8298, 0.9602], ["La", 0.6576, 0.816, 0.8768], ["Hf", 0.7788, 0.2874, 0.8405], ["N", 0.5496, 0.0201, 0.9581], ["O", 0.437, 0.0742, 0.9072], ["N", 0.8295, 0.3191, 0.9717]]}, "structure_after_r2scan": {"lattice_angstrom": [[9.567, 5.524, 0.0], [-9.567, 5.524, 0.0], [0.0, 0.0, 46.799]], "sites_fractional": [["Ga", 0.0021, 0.491, 0.6018], ["Ga", 0.1634, 0.8341, 0.6026], ["Ga", 0.0067, 0.0189, 0.6002], ["Ga", 0.1772, 0.3403, 0.5972], ["Ga", 0.3343, 0.6708, 0.5999], ["Ga", 0.3377, 0.1705, 0.598], ["Ga", 0.504, 0.5015, 0.5996], ["Ga", 0.677, 0.8355, 0.5996], ["Ga", 0.5004, 0.0011, 0.5989], ["Ga", 0.6714, 0.3298, 0.5993], ["Ga", 0.8377, 0.6665, 0.5989], ["Ga", 0.8328, 0.1641, 0.5966], ["N", 0.1646, 0.6676, 0.587], ["N", 0.3322, 0.9988, 0.5864], ["N", 0.1744, 0.173, 0.5845], ["N", 0.3413, 0.5084, 0.5854], ["N", 0.5059, 0.836, 0.587], ["N", 0.5062, 0.3359, 0.5858], ["N", 0.6698, 0.6654, 0.5856], ["N", 0.8367, 0.0011, 0.5844], ["N", 0.6663, 0.1637, 0.5845], ["N", 0.8391, 0.4983, 0.5863], ["N", 0.0024, 0.8432, 0.5876], ["N", 0.004, 0.3297, 0.5849], ["Ga", 0.1657, 0.6668, 0.545], ["Ga", 0.3324, 0.9989, 0.5444], ["Ga", 0.167, 0.1669, 0.5434], ["Ga", 0.335, 0.5018, 0.5439], ["Ga", 0.501, 0.8336, 0.5446], ["Ga", 0.5012, 0.3341, 0.5441], ["Ga", 0.6669, 0.6663, 0.5442], ["Ga", 0.8339, 0.9996, 0.5435], ["Ga", 0.6661, 0.1663, 0.5434], ["Ga", 0.8346, 0.4997, 0.5445], ["Ga", 0.001, 0.8354, 0.5451], ["Ga", 0.0006, 0.3336, 0.5436], ["N", 0.0, 0.5, 0.5304], ["N", 0.1667, 0.8333, 0.5304], ["N", 0.0, 0.0, 0.5304], ["N", 0.1667, 0.3333, 0.5304], ["N", 0.3333, 0.6667, 0.5304], ["N", 0.3333, 0.1667, 0.5304], ["N", 0.5, 0.5, 0.5304], ["N", 0.6667, 0.8333, 0.5304], ["N", 0.5, 0.0, 0.5304], ["N", 0.6667, 0.3333, 0.5304], ["N", 0.8333, 0.6667, 0.5304], ["N", 0.8333, 0.1667, 0.5304], ["Ga", 0.0, 0.5, 0.4885], ["Ga", 0.1667, 0.8333, 0.4885], ["Ga", 0.0, 0.0, 0.4885], ["Ga", 0.1667, 0.3333, 0.4885], ["Ga", 0.3333, 0.6667, 0.4885], ["Ga", 0.3333, 0.1667, 0.4885], ["Ga", 0.5, 0.5, 0.4885], ["Ga", 0.6667, 0.8333, 0.4885], ["Ga", 0.5, 0.0, 0.4885], ["Ga", 0.6667, 0.3333, 0.4885], ["Ga", 0.8333, 0.6667, 0.4885], ["Ga", 0.8333, 0.1667, 0.4885], ["N", 0.1667, 0.6667, 0.4749], ["N", 0.3333, 1.0, 0.4749], ["N", 0.1667, 0.1667, 0.4749], ["N", 0.3333, 0.5, 0.4749], ["N", 0.5, 0.8333, 0.4749], ["N", 0.5, 0.3333, 0.4749], ["N", 0.6667, 0.6667, 0.4749], ["N", 0.8333, 1.0, 0.4749], ["N", 0.6667, 0.1667, 0.4749], ["N", 0.8333, 0.5, 0.4749], ["N", 0.0, 0.8333, 0.4749], ["N", 1.0, 0.3333, 0.4749], ["Ga", 0.1667, 0.6667, 0.433], ["Ga", 0.3333, 1.0, 0.433], ["Ga", 0.1667, 0.1667, 0.433], ["Ga", 0.3333, 0.5, 0.433], ["Ga", 0.5, 0.8333, 0.433], ["Ga", 0.5, 0.3333, 0.433], ["Ga", 0.6667, 0.6667, 0.433], ["Ga", 0.8333, 1.0, 0.433], ["Ga", 0.6667, 0.1667, 0.433], ["Ga", 0.8333, 0.5, 0.433], ["Ga", 0.0, 0.8333, 0.433], ["Ga", 1.0, 0.3333, 0.433], ["N", 0.0, 0.5, 0.4194], ["N", 0.1667, 0.8333, 0.4194], ["N", 0.0, 0.0, 0.4194], ["N", 0.1667, 0.3333, 0.4194], ["N", 0.3333, 0.6667, 0.4194], ["N", 0.3333, 0.1667, 0.4194], ["N", 0.5, 0.5, 0.4194], ["N", 0.6667, 0.8333, 0.4194], ["N", 0.5, 0.0, 0.4194], ["N", 0.6667, 0.3333, 0.4194], ["N", 0.8333, 0.6667, 0.4194], ["N", 0.8333, 0.1667, 0.4194], ["Ga", 0.0, 0.5, 0.3775], ["Ga", 0.1667, 0.8333, 0.3775], ["Ga", 0.0, 0.0, 0.3775], ["Ga", 0.1667, 0.3333, 0.3775], ["Ga", 0.3333, 0.6667, 0.3775], ["Ga", 0.3333, 0.1667, 0.3775], ["Ga", 0.5, 0.5, 0.3775], ["Ga", 0.6667, 0.8333, 0.3775], ["Ga", 0.5, 0.0, 0.3775], ["Ga", 0.6667, 0.3333, 0.3775], ["Ga", 0.8333, 0.6667, 0.3775], ["Ga", 0.8333, 0.1667, 0.3775], ["N", 0.1667, 0.6667, 0.3639], ["N", 0.3333, 1.0, 0.3639], ["N", 0.1667, 0.1667, 0.3639], ["N", 0.3333, 0.5, 0.3639], ["N", 0.5, 0.8333, 0.3639], ["N", 0.5, 0.3333, 0.3639], ["N", 0.6667, 0.6667, 0.3639], ["N", 0.8333, 1.0, 0.3639], ["N", 0.6667, 0.1667, 0.3639], ["N", 0.8333, 0.5, 0.3639], ["N", 0.0, 0.8333, 0.3639], ["N", 1.0, 0.3333, 0.3639], ["H", 0.3333, 1.0, 0.3421], ["H", 0.1667, 0.1667, 0.3421], ["H", 0.3333, 0.5, 0.3421], ["H", 0.5, 0.8333, 0.3421], ["H", 0.6667, 0.6667, 0.3421], ["H", 0.6667, 0.1667, 0.3421], ["H", 0.8333, 0.5, 0.3421], ["H", 0.0, 0.8333, 0.3421], ["H", 1.0, 0.3333, 0.3421], ["Ga", 0.9825, 0.4831, 0.0006], ["Ga", 0.1572, 0.8295, 0.999], ["Ga", 0.9935, 0.0004, 0.9963], ["Ga", 0.1684, 0.3319, 0.0002], ["Ga", 0.3284, 0.6587, 0.9996], ["Ga", 0.3298, 0.1611, 0.9996], ["Ga", 0.495, 0.4932, 0.9963], ["Ga", 0.6609, 0.831, 0.0071], ["Ga", 0.5053, 0.9981, 0.9966], ["Ga", 0.6839, 0.3336, 0.0018], ["Ga", 0.8295, 0.6667, 0.9984], ["Ga", 0.8299, 0.1885, 0.0026], ["N", 0.1573, 0.6588, 0.0116], ["N", 0.3317, 0.9934, 0.0119], ["N", 0.1637, 0.1622, 0.0132], ["N", 0.3335, 0.4967, 0.0139], ["N", 0.4923, 0.8284, 0.014], ["N", 0.5047, 0.3291, 0.0114], ["N", 0.6611, 0.6634, 0.0135], ["N", 0.8278, 0.0074, 0.0115], ["N", 0.6562, 0.1593, 0.0169], ["N", 0.8335, 0.5068, 0.0158], ["N", 0.9947, 0.8365, 0.0131], ["N", 0.0066, 0.3341, 0.0159], ["Ga", 0.1649, 0.6655, 0.0544], ["Ga", 0.3337, 0.9992, 0.0541], ["Ga", 0.1662, 0.1659, 0.0548], ["Ga", 0.3337, 0.4995, 0.055], ["Ga", 0.4971, 0.8334, 0.0559], ["Ga", 0.5008, 0.3327, 0.0542], ["Ga", 0.6658, 0.6636, 0.0555], ["Ga", 0.835, 0.0027, 0.0553], ["Ga", 0.6642, 0.1651, 0.057], ["Ga", 0.8336, 0.5014, 0.0564], ["Ga", 0.9995, 0.8339, 0.0546], ["Ga", 0.0022, 0.3343, 0.0566], ["N", 0.0, 0.5, 0.0692], ["N", 0.1667, 0.8333, 0.0692], ["N", 0.0, 0.0, 0.0692], ["N", 0.1667, 0.3333, 0.0692], ["N", 0.3333, 0.6667, 0.0692], ["N", 0.3333, 0.1667, 0.0692], ["N", 0.5, 0.5, 0.0692], ["N", 0.6667, 0.8333, 0.0692], ["N", 0.5, 0.0, 0.0692], ["N", 0.6667, 0.3333, 0.0692], ["N", 0.8333, 0.6667, 0.0692], ["N", 0.8333, 0.1667, 0.0692], ["Ga", 0.0, 0.5, 0.111], ["Ga", 0.1667, 0.8333, 0.111], ["Ga", 0.0, 0.0, 0.111], ["Ga", 0.1667, 0.3333, 0.111], ["Ga", 0.3333, 0.6667, 0.111], ["Ga", 0.3333, 0.1667, 0.111], ["Ga", 0.5, 0.5, 0.111], ["Ga", 0.6667, 0.8333, 0.111], ["Ga", 0.5, 0.0, 0.111], ["Ga", 0.6667, 0.3333, 0.111], ["Ga", 0.8333, 0.6667, 0.111], ["Ga", 0.8333, 0.1667, 0.111], ["N", 0.1667, 0.6667, 0.1247], ["N", 0.3333, 1.0, 0.1247], ["N", 0.1667, 0.1667, 0.1247], ["N", 0.3333, 0.5, 0.1247], ["N", 0.5, 0.8333, 0.1247], ["N", 0.5, 0.3333, 0.1247], ["N", 0.6667, 0.6667, 0.1247], ["N", 0.8333, 1.0, 0.1247], ["N", 0.6667, 0.1667, 0.1247], ["N", 0.8333, 0.5, 0.1247], ["N", 0.0, 0.8333, 0.1247], ["N", 1.0, 0.3333, 0.1247], ["Ga", 0.1667, 0.6667, 0.1665], ["Ga", 0.3333, 1.0, 0.1665], ["Ga", 0.1667, 0.1667, 0.1665], ["Ga", 0.3333, 0.5, 0.1665], ["Ga", 0.5, 0.8333, 0.1665], ["Ga", 0.5, 0.3333, 0.1665], ["Ga", 0.6667, 0.6667, 0.1665], ["Ga", 0.8333, 1.0, 0.1665], ["Ga", 0.6667, 0.1667, 0.1665], ["Ga", 0.8333, 0.5, 0.1665], ["Ga", 0.0, 0.8333, 0.1665], ["Ga", 1.0, 0.3333, 0.1665], ["N", 0.0, 0.5, 0.1802], ["N", 0.1667, 0.8333, 0.1802], ["N", 0.0, 0.0, 0.1802], ["N", 0.1667, 0.3333, 0.1802], ["N", 0.3333, 0.6667, 0.1802], ["N", 0.3333, 0.1667, 0.1802], ["N", 0.5, 0.5, 0.1802], ["N", 0.6667, 0.8333, 0.1802], ["N", 0.5, 0.0, 0.1802], ["N", 0.6667, 0.3333, 0.1802], ["N", 0.8333, 0.6667, 0.1802], ["N", 0.8333, 0.1667, 0.1802], ["Ga", 0.0, 0.5, 0.222], ["Ga", 0.1667, 0.8333, 0.222], ["Ga", 0.0, 0.0, 0.222], ["Ga", 0.1667, 0.3333, 0.222], ["Ga", 0.3333, 0.6667, 0.222], ["Ga", 0.3333, 0.1667, 0.222], ["Ga", 0.5, 0.5, 0.222], ["Ga", 0.6667, 0.8333, 0.222], ["Ga", 0.5, 0.0, 0.222], ["Ga", 0.6667, 0.3333, 0.222], ["Ga", 0.8333, 0.6667, 0.222], ["Ga", 0.8333, 0.1667, 0.222], ["N", 0.1667, 0.6667, 0.2357], ["N", 0.3333, 1.0, 0.2357], ["N", 0.1667, 0.1667, 0.2357], ["N", 0.3333, 0.5, 0.2357], ["N", 0.5, 0.8333, 0.2357], ["N", 0.5, 0.3333, 0.2357], ["N", 0.6667, 0.6667, 0.2357], ["N", 0.8333, 1.0, 0.2357], ["N", 0.6667, 0.1667, 0.2357], ["N", 0.8333, 0.5, 0.2357], ["N", 0.0, 0.8333, 0.2357], ["N", 1.0, 0.3333, 0.2357], ["H", 0.3333, 1.0, 0.2575], ["H", 0.1667, 0.1667, 0.2575], ["H", 0.3333, 0.5, 0.2575], ["H", 0.5, 0.8333, 0.2575], ["H", 0.6667, 0.6667, 0.2575], ["H", 0.6667, 0.1667, 0.2575], ["H", 0.8333, 0.5, 0.2575], ["H", 0.0, 0.8333, 0.2575], ["H", 1.0, 0.3333, 0.2575], ["O", 0.9727, 0.7019, 0.7672], ["O", 0.7075, 0.8844, 0.825], ["N", 0.2926, 0.8181, 0.7511], ["Hf", 0.3368, 0.3322, 0.6645], ["O", 0.8736, 0.2515, 0.6878], ["O", 0.8271, 0.1569, 0.6361], ["N", 0.457, 0.4804, 0.6981], ["N", 0.488, 0.5988, 0.9044], ["N", 0.1699, 0.2965, 0.6946], ["O", 0.0046, 0.6904, 0.9065], ["La", 0.1196, 0.8439, 0.8035], ["Hf", 0.8475, 0.3978, 0.7105], ["O", 0.9196, 0.4177, 0.87], ["O", 0.6153, 0.3098, 0.7703], ["La", 0.538, 0.2243, 0.9389], ["O", 0.8945, 0.1235, 0.78], ["Hf", 0.7613, 0.1865, 0.7677], ["Hf", 0.2929, 0.4988, 0.7178], ["O", 0.8453, 0.6601, 0.6379], ["La", 0.4004, 0.4006, 0.8671], ["O", 0.5995, 0.9576, 0.6862], ["O", 0.5008, 0.4909, 0.6399], ["Hf", 0.8971, 0.0483, 0.8217], ["N", 0.2079, 0.303, 0.9042], ["La", 0.6901, 0.484, 0.6654], ["Hf", 0.0174, 0.2711, 0.6572], ["N", 0.6308, 0.0677, 0.8599], ["O", 0.3927, 0.3932, 0.8126], ["N", 0.3344, 0.1775, 0.7508], ["Hf", 0.4629, 0.1046, 0.8654], ["O", 0.1941, 0.5784, 0.9113], ["N", 0.6859, 0.4363, 0.9128], ["Hf", 0.3298, 0.0101, 0.6602], ["O", 0.9317, 0.2407, 0.8319], ["O", 0.7383, 0.7195, 0.6936], ["La", 0.5278, 0.7278, 0.668], ["O", 0.0304, 0.807, 0.8492], ["O", 0.166, 0.3271, 0.9607], ["N", 0.2624, 0.4933, 0.7608], ["Hf", 0.1612, 0.1613, 0.9375], ["O", 0.0688, 0.9557, 0.7074], ["Hf", 0.0958, 0.9995, 0.8666], ["O", 0.3308, 0.6837, 0.6393], ["La", 0.8145, 0.5776, 0.8671], ["O", 0.1768, 0.6627, 0.8095], ["La", 0.1026, 0.7713, 0.7242], ["La", 0.1967, 0.62, 0.8599], ["Hf", 0.6264, 0.6016, 0.7253], ["O", 0.6633, 0.1396, 0.805], ["N", 0.7031, 0.4656, 0.7224], ["La", 0.932, 0.4697, 0.9252], ["O", 0.6384, 0.2538, 0.6919], ["N", 0.9717, 0.0066, 0.9557], ["Hf", 0.4691, 0.8972, 0.7235], ["O", 0.4933, 0.0201, 0.6393], ["O", 0.4397, 0.7653, 0.8508], ["Hf", 0.968, 0.8146, 0.9337], ["O", 0.6783, 0.3055, 0.6379], ["O", 0.7974, 0.7681, 0.9072], ["O", 0.3488, 0.1766, 0.6906], ["N", 0.4772, 0.4777, 0.9569], ["N", 0.1971, 0.4199, 0.8495], ["Hf", 0.8022, 0.505, 0.772], ["Hf", 0.1463, 0.6388, 0.6599], ["Hf", 0.6464, 0.5797, 0.9307], ["O", 0.0703, 0.0368, 0.8143], ["La", 0.3143, 0.827, 0.9324], ["O", 0.973, 0.5823, 0.6911], ["O", 0.1181, 0.9939, 0.9089], ["O", 0.8157, 0.4567, 0.8123], ["O", 0.3146, 0.1546, 0.9594], ["O", 0.4923, 0.7161, 0.7241], ["Hf", 0.5284, 0.2364, 0.7315], ["O", 0.2079, 0.3511, 0.6366], ["Hf", 0.2967, 0.6809, 0.7768], ["O", 0.0151, 0.0769, 0.639], ["Hf", 0.2018, 0.1482, 0.7185], ["N", 0.5906, 0.3002, 0.8521], ["O", 0.4896, 0.794, 0.7904], ["Hf", 0.5399, 0.9372, 0.825], ["N", 0.9536, 0.0633, 0.8661], ["La", 0.5648, 0.6378, 0.8053], ["O", 0.3363, 0.9202, 0.6967], ["O", 0.6777, 0.6068, 0.7682], ["Hf", 0.0334, 0.2735, 0.8767], ["Hf", 0.6802, 0.1398, 0.6642], ["O", 0.3324, 0.6578, 0.9605], ["O", 0.2919, 0.1392, 0.8569], ["Hf", 0.3193, 0.5007, 0.9318], ["La", 0.4339, 0.2152, 0.8018], ["O", 0.7094, 0.8349, 0.638], ["O", 0.3369, 0.1765, 0.6377], ["N", 0.8855, 0.3872, 0.7516], ["N", 0.1627, 0.8359, 0.6443], ["La", 0.1584, 0.338, 0.8014], ["O", 0.9111, 0.2448, 0.9128], ["N", 0.5937, 0.089, 0.7406], ["N", 0.0283, 0.4568, 0.6407], ["N", 0.8205, 0.6607, 0.959], ["La", 0.7887, 0.07, 0.9411], ["La", 0.9244, 0.8674, 0.663], ["O", 0.2352, 0.6126, 0.695], ["O", 0.3809, 0.9858, 0.8263], ["O", 0.6385, 0.6198, 0.8503], ["O", 0.1397, 0.8231, 0.9593], ["La", 0.6438, 0.8022, 0.8769], ["Hf", 0.7603, 0.2749, 0.8411], ["N", 0.5528, 0.0106, 0.9571], ["O", 0.4167, 0.0508, 0.9062], ["N", 0.8249, 0.3224, 0.972]]}, "definitions": "The barrier for holes is the channel's valence edge less the insulator's, and that for electrons is the insulator's conduction edge less the channel's. By our own rule, the glass's valence edge passes over one filled level for every 20 anions, which in oxides usually puts it 0.2 to 0.7 eV under the highest, and with nitrogen can put it further. Its conduction edge passes over up to as many empty levels that are spread over fewer than ten atoms.", "run_times": ["r²SCAN and HSE06 on the channel's crystal (4 atoms): 11 s on 16 vCPUs (Intel Xeon).", "melt, quench and vibrations of the glass with PET-MAD, 6 runs (98 atoms): 682 to 764 s each on 4 vCPUs (Intel Xeon).", "r²SCAN relaxation of the glass in the DFT code, 6 runs (98 atoms): 229 to 526 s each on 16 vCPUs (Intel Xeon).", "levels of the glass in the DFT code, once with HSE06 and twice with dielectric-dependent PBE0, 6 runs (98 atoms): 646 to 1,041 s each on 16 vCPUs (Intel Xeon).", "melt and quench of the insulator on the channel with PET-MAD, 10 runs (278 atoms): 1,190 to 1,556 s each on 16 vCPUs (AMD EPYC).", "r²SCAN relaxation of the stack in the DFT code, 10 runs (368 atoms): 629 to 1,324 s each on 16 vCPUs (AMD EPYC, Intel Xeon)."]}